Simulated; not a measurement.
{"formula": "NbO2", "space_group": "Pbca", "property": "magnetic ground state among collinear orders", "method": {"name": "r²SCAN", "program": "dft", "known_error": "On oxides and halides that come out as metals without a U in our tests, it told rightly whether a magnet has a net moment or is an antiferromagnet in 25 of 44, and gave moments to 32 of 38 that have no magnetic order. Its competing phases and elements may have used any of our builds. Put on one zero, their energies agreed within 0.13 meV per atom in nine of ten, but about one magnetic run in fifty ended in another state."}, "notes": ["The moments are spins alone, and a site's is that within a sphere whose radius is about 0.4 of its atom's shortest bond. That holds only a third to three quarters of a 4d or 5d ion's spin.", "Without a U, r²SCAN can turn an insulating oxide or halide with moments into a metal.", "r²SCAN can give a metal moments that are too large, or that the real one lacks, and can choose the wrong order."], "caution": "Some of these results are doubtful; see the notes after them.", "structure": {"cell": {"a": 4.987, "b": 5.348, "c": 9.832}, "sites": [["Nb", "8c", 0.055, 0.1475, 0.1415], ["O", "8c", 0.1827, 0.6515, 0.5302], ["O", "8c", 0.2437, 0.6011, 0.7821]], "relaxed_in": "r²SCAN", "starting_structure": "a calculated one from the Materials Project"}, "values": {"magnetic_order": "antiferromagnetic", "kind_of_order_is_decided_in_this_method": false, "net_moment_μB_per_formula_unit": 0.0, "site_moments_μB": {"Nb": [0.44, -0.44]}, "list_of_orders": [{"order": "parallel spins", "energy_meV_per_magnetic_atom": 0}, {"order": "the ground state's order (spins opposed in all of the Nb–Nb pairs at 3.23 Å, none at 3.32 Å, all at 3.89 Å and none at 4.04 Å)", "energy_meV_per_magnetic_atom": 1.4}, {"order": "spins opposed in half of the Nb–Nb pairs at 3.23 Å, half at 3.32 Å, half at 3.89 Å and half at 4.04 Å", "energy_meV_per_magnetic_atom": 20}, {"order": "spins opposed in half of the Nb–Nb pairs at 3.23 Å, none at 3.32 Å, half at 3.89 Å and all at 4.04 Å", "energy_meV_per_magnetic_atom": 21}]}, "ground_state": {"method": "r²SCAN", "program": "dft", "energy_above_hull_meV_per_atom": 53}, "notes_on_the_results": {"notes": ["By their coarse meshes of k-points, the list's energies can be several meV off.", "The crystal lies 53 meV per atom above another structure of this formula, one from the Materials Project in space group I4_1/a.", "The magnetic order is undecided, since the lowest states are too close to rank with confidence. One of them has a net moment of 1.0 μB per formula unit, and the values are for another. Spins are opposed in all of the Nb–Nb pairs at 3.25 Å and in none at 3.28 Å. The spins form (001) layers 2.1 to 2.8 Å apart, two up and two down. The pairs that O bridges at over 140° are Nb–O–Nb at 3.89 Å (145°), all opposed.", "This is the lowest state found from 34 collinear starts. The list's distances and energies, per Nb, are from rougher runs with fewer k-points, on the structure relaxed from parallel spins. With the two compared states relaxed and with the full k-points, this state lies 1.1 meV per Nb below parallel spins. The list leaves out further states, from +23 up."]}}